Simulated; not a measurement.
{"formula": "Y3Ir4P4", "space_group": "Immm", "property": "relaxed structure and formation energy", "method": {"name": "r²SCAN", "program": "our DFT code", "known_error": "On compounds other than oxides and halides in our tests, it missed measured formation enthalpies by 0.06 eV per atom and volumes by 1.6% on average. Its competing phases and elements may have used any of our builds. Put on one zero, their energies agreed within 0.13 meV per atom in nine of ten, but about one magnetic run in fifty ended in another state."}, "notes": ["A learned potential took the relaxation's first steps, and DFT finished it. No distortion of lower symmetry was looked for, except any that an order of spins or orbitals brings, so the crystal may be unstable against one.", "The values with spin–orbit coupling rest on a further run, with no atom moved. All the others leave it out. In our tests on six compounds, our DFT code and VASP differed by 0.01 eV per atom on average in the coupling's effect on the formation energy.", "The hull is built from a list of measured and predicted phases of these elements, in the same method. Most of those were relaxed by a learned potential and then loosely by DFT, which in a few left the potential's cell as it was.", "In our tests the cohesive energies of 22 transition metals missed by 0.4 eV per atom on average, and a compound carries its elements' errors in proportion.", "The states at the Fermi level are averaged over about 0.1 eV.", "A label such as Y1 counts that element's sites, in the structure's order.", "The formation energy is relative to hcp Y (ferromagnetic in r²SCAN, unlike the real metal; the moments lower that metal by about 40 meV per Y atom), fcc Ir and black P (measured enthalpies usually start from red P or else from white P, which lies higher).", "Our list of phases has no other structure of this formula, so none was compared."], "values": {"formation_energy_eV_per_atom": -1.273, "energy_above_hull_meV_per_atom": 18, "cohesive_energy_eV_per_atom": 6.22, "band_gap_eV": 0.0, "states_at_fermi_level_per_eV_per_atom": 0.27, "unenhanced_sommerfeld_coefficient_mJ_per_K2_per_mol_of_atoms": 0.63, "density_g_per_cm3": 10.17, "volume_Å3_per_atom": 17.22, "magnetic_order": "none", "formation_energy_with_spin_orbit_eV_per_atom": -1.258, "band_gap_with_spin_orbit_eV": 0.0, "states_at_fermi_level_with_spin_orbit_per_eV_per_atom": 0.26, "dimensions_of_bonding": 3, "is_polar": false, "nearest_neighbours_Å": {"Ir–P": 2.29, "Y–Ir": 3.0, "Y–P": 3.02}, "neighbours": {"Y1": "4 Ir at 3.00 Å and 8 P at 3.06 Å", "Y2": "6 P at 3.02 Å and 8 Ir (4 at 3.07, 2 at 3.12 and 2 at 3.25 Å) [YP₆ trigonal prism]", "Ir1": "4 P (2 at 2.35 and 2 at 2.52 Å), 4 Ir at 2.83 Å and 4 Y (2 at 3.12 and 2 at 3.25 Å) [IrP₄ tetrahedron, angles 107 to 113°]", "Ir2": "3 P (1 at 2.29 and 2 at 2.30 Å) and 6 Y (2 at 3.00 and 4 at 3.07 Å) [IrP₃ trigonal plane]", "P1": "2 Ir at 2.30 Å, 1 P at 2.35 Å and 6 Y (2 at 3.02 and 4 at 3.06 Å)", "P2": "5 Ir (1 at 2.29, 2 at 2.35 and 2 at 2.52 Å) and 4 Y at 3.02 Å"}, "shortest_distances_of_other_pairs_Å": {"Y–Y": 3.93}, "lowest_mixture_of_other_formulas": [{"formula": "Y2Ir4P3", "space_group": "I-4m2", "share_of_atoms": 0.818, "formation_energy_eV_per_atom": -1.162, "structure_is_from": "our own calculations"}, {"formula": "YP", "space_group": "Fm-3m", "share_of_atoms": 0.182, "formation_energy_eV_per_atom": -1.872, "structure_is_from": "the Materials Project"}], "energy_above_that_mixture_meV_per_atom": 18}, "structure": {"cell": {"a": 3.931, "b": 4.049, "c": 23.795}, "sites": [["Y", "2a", 0, 0, 0], ["Y", "4j", 0.5, 0, 0.3543], ["Ir", "4i", 0, 0, 0.2456], ["Ir", "4j", 0.5, 0, 0.0951], ["P", "4i", 0, 0, 0.4507], ["P", "4j", 0.5, 0, 0.1912]], "relaxed_in": "r²SCAN", "before_relaxation": {"source": "a guess, made by putting other elements into another crystal's structure, and relaxing or resizing it with learned potentials", "space_group": "Immm", "cell": {"a": 3.953, "b": 4.024, "c": 23.916}, "sites": [["Y", "2a", 0, 0, 0], ["Y", "4j", 0.5, 0, 0.3544], ["Ir", "4i", 0, 0, 0.2484], ["Ir", "4j", 0.5, 0, 0.0959], ["P", "4i", 0, 0, 0.4512], ["P", "4j", 0.5, 0, 0.1923]]}}, "notes_on_the_results": {"notes": ["Through its 8 P, Y1 shares faces with 4 Y, edges with 8 Y and 4 Ir, and corners with 8 Y and 8 Ir. Through its 6 P, Y2 shares faces with 2 Y, edges with 4 Y and 8 Ir, and corners with 8 Y (Y–P–Y 135 to 138°) and 8 Ir. Through its 4 P, Ir1 shares edges with 4 Y and 4 Ir, and corners with 8 Y and 8 Ir (Ir–P–Ir 107 to 127°). Through its 3 P, Ir2 shares edges with 6 Y, and corners with 4 Y and 6 Ir (Ir–P–Ir 123 to 127°).", "The relaxed crystal is itself among the listed phases, one built by analogy with a form of Ce₃Ir₄P₄.", "No lower state came from starting with parallel spins."]}, "run_times": {"relaxation_and_ground_state": ["The learned potential PET-MAD, first guess at the structure, which DFT may not use (11 atoms): 17 s on 4 vCPUs (AMD EPYC).", "Our DFT code, r²SCAN single point, 4 runs (11 atoms): from 11 s (49 k-points, spin-polarised) to 20 s (200 k-points, spin-polarised, light settings) on 4 vCPUs (AMD EPYC), summing to 64 s.", "Our DFT code, r²SCAN single point (11 atoms, 560 k-points): 10 s on 16 vCPUs (AMD EPYC).", "Our DFT code, r²SCAN relaxation (11 atoms, 200 k-points, 6 steps): 13 s on 16 vCPUs (AMD EPYC).", "Our DFT code, r²SCAN single point with band energies (11 atoms, 240 k-points, bands at 206 k-points): 12 s on 16 vCPUs (AMD EPYC).", "Our DFT code, r²SCAN single point with density of states (11 atoms, 128 k-points, 1,024-point k-mesh for the density of states): 11 s on 16 vCPUs (AMD EPYC).", "Our DFT code, r²SCAN+SOC single point with density of states (11 atoms, 128 k-points, 1,024-point k-mesh for the density of states): 31 s on 16 vCPUs (AMD EPYC).", "Together these used 26 vCPU-minutes."]}}